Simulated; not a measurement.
{"formula": "C4H4BrCuO4PS", "space_group": "P2_1/c", "property": "electric field gradients and quadrupole couplings", "method": {"name": "r²SCAN+rVV10", "program": "dft", "known_error": "In our tests on 74 crystals, none a known magnet or with a U, 83 quadrupole couplings lay typically 10% from the measured ones, but small ones can be far off, and in four salts with nearly degenerate d orbitals Fe's Mössbauer splittings were mostly 1.6 to 3 times too large."}, "notes": ["The gradients are for atoms at rest. Vzz is the tensor's principal value of largest size. A coupling is the size of eQVzz/h, for the isotope's tabulated quadrupole moment Q (Stone, IAEA, INDC(NDS)-0833, 2021). A site's number counts its element's sites in the structure's order.", "The gradients are those of the magnetic state, whose order, uneven filling of the orbitals or slight distortion can give a site a gradient or an asymmetry that the structure's symmetry forbids. Where it makes a site's atoms differ, the largest is given. An NQR line leaves out the hyperfine field of that order, which would split it.", "Our tests had no ²H. Where water or a CH₃, NH₃ or NH₄ group turns, a measured coupling is an average, and can be far smaller.", "The remaining notes are on the crystal's structure and ground state.", "r²SCAN binds monovalent Cu in oxides too weakly against divalent Cu and the metal, by about 0.1 eV for each Cu atom in our test against measurement. So it makes Cu₂O unstable against CuO and Cu, though the real one is stable.", "Without a U, the gap in r²SCAN+rVV10 of a compound with moments on an open d shell can be several times too narrow.", "r²SCAN+rVV10 can choose the wrong magnetic order, or give one to a crystal that really has none."], "caution": "Some of these results are doubtful; see the notes after them.", "values": {"sites": {"Cu": {"Vzz_1e21_V_per_m2": -12.2, "asymmetry": 0.49, "Vzz_axis": "at 82° to its shortest bond (to O)", "isotope": "63Cu", "quadrupole_coupling_size_MHz": 65.0, "highest_NQR_line_MHz": 33.8}, "H1": {"Vzz_1e21_V_per_m2": 2.6, "asymmetry": 0.13, "isotope": "2H", "quadrupole_coupling_size_MHz": 0.179, "highest_NQR_line_MHz": 0.14}, "H2": {"Vzz_1e21_V_per_m2": 4.05, "asymmetry": 0.08, "isotope": "2H", "quadrupole_coupling_size_MHz": 0.28, "highest_NQR_line_MHz": 0.216}, "H3": {"Vzz_1e21_V_per_m2": 2.87, "asymmetry": 0.08, "isotope": "2H", "quadrupole_coupling_size_MHz": 0.198, "highest_NQR_line_MHz": 0.153}, "H4": {"Vzz_1e21_V_per_m2": 2.96, "asymmetry": 0.09, "isotope": "2H", "quadrupole_coupling_size_MHz": 0.205, "highest_NQR_line_MHz": 0.158}, "C1": {"Vzz_1e21_V_per_m2": 1.25, "asymmetry": 0.73}, "C2": {"Vzz_1e21_V_per_m2": -2.5, "asymmetry": 0.06}, "C3": {"Vzz_1e21_V_per_m2": 3.03, "asymmetry": 0.71}, "C4": {"Vzz_1e21_V_per_m2": -1.91, "asymmetry": 0.54}, "P": {"Vzz_1e21_V_per_m2": -0.81, "asymmetry": 0.65}, "O1": {"Vzz_1e21_V_per_m2": 8.88, "asymmetry": 0.56, "isotope": "17O", "quadrupole_coupling_size_MHz": 5.5, "highest_NQR_line_MHz": 1.56}, "O2": {"Vzz_1e21_V_per_m2": 8.39, "asymmetry": 0.78, "isotope": "17O", "quadrupole_coupling_size_MHz": 5.19, "highest_NQR_line_MHz": 1.42}, "O3": {"Vzz_1e21_V_per_m2": 9.59, "asymmetry": 0.25, "isotope": "17O", "quadrupole_coupling_size_MHz": 5.94, "highest_NQR_line_MHz": 1.76}, "O4": {"Vzz_1e21_V_per_m2": -12.3, "asymmetry": 0.81, "isotope": "17O", "quadrupole_coupling_size_MHz": 7.59, "highest_NQR_line_MHz": 2.07}, "S": {"Vzz_1e21_V_per_m2": 15.6, "asymmetry": 0.48, "isotope": "33S", "quadrupole_coupling_size_MHz": 26.2, "highest_NQR_line_MHz": 13.6}, "Br": {"Vzz_1e21_V_per_m2": 74.8, "asymmetry": 0.09, "isotope": "79Br", "quadrupole_coupling_size_MHz": 558, "highest_NQR_line_MHz": 280}}}, "structure": {"cell": {"a": 13.375, "b": 7.752, "c": 7.62, "beta": 95.68}, "sites": [["Cu", "4e", -0.0204, -0.0929, 0.1981], ["H", "4e", 0.1322, 0.1443, 0.3664], ["H", "4e", 0.19, 0.1977, 0.7885], ["H", "4e", 0.2086, 0.0184, 0.0405], ["H", "4e", 0.4952, 0.7035, 0.1437], ["C", "4e", 0.2425, 0.7588, 0.5535], ["C", "4e", 0.2622, 0.5853, 0.559], ["C", "4e", 0.3338, 0.6465, 0.0884], ["C", "4e", 0.4183, 0.7449, 0.1168], ["P", "4e", 0.1168, 0.6589, 0.0215], ["O", "4e", 0.0435, 0.6882, 0.5074], ["O", "4e", 0.1047, 0.5554, 0.8475], ["O", "4e", 0.1081, 0.5429, 0.1793], ["O", "4e", 0.1437, 0.272, 0.3738], ["S", "4e", 0.3872, 0.5415, 0.6024], ["Br", "4e", 0.3429, 0.097, 0.5974]], "relaxed_in": "r²SCAN+rVV10", "starting_structure": "a measured one from the Crystallography Open Database"}, "ground_state": {"method": "r²SCAN+rVV10", "program": "dft", "energy_above_hull_meV_per_atom": 254, "magnetic_order": "antiferromagnetic", "kind_of_order_is_decided_in_this_method": false}, "notes_on_the_results": {"notes": ["By Löwdin's projections, Cu's d orbitals hold 9.25 electrons, and dxy + dx²−y² − (dxz + dyz)/2 − dz² is −0.64, with z along the axis of Vzz. These counts move charge from anions to cations, so they compare only between sites with like neighbours, and to about 0.03 electron. A positive imbalance makes Vzz more positive, but uneven p orbitals, which aren't counted, often outweigh it.", "Where the asymmetry is near 1, Vzz's sign and axis say little.", "The remaining notes are on the crystal's structure and ground state.", "The crystal's relaxation moved far from the starting structure.", "The magnetic order is undecided, since the lowest states are too close to rank with confidence.", "The gap depends on the order: in r²SCAN+rVV10 and on the same k-points, another state, with a net moment of 0.5 μB per formula unit, has a gap that is 0.05 eV narrower."]}, "run_times": {"this_property": ["r²SCAN+rVV10 single point with electric field gradients (64 atoms, 60 k-points, spin-polarised): 2.2 min on 16 vCPUs (AMD EPYC).", "r²SCAN+rVV10 single point (64 atoms, 60 k-points, spin-polarised): 3.5 min on 16 vCPUs (AMD EPYC).", "Together these used 92 vCPU-minutes."]}}